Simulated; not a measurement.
{"formula": "CoNiCuGa", "space_group": "F-43m", "property": "altermagnetism and spin splitting", "method": {"name": "r²SCAN", "program": "dft", "known_error": "Its classing of a given order agreed with a second analysis for all 137 antiferromagnets in our tests, so it is as sure as the calculated order and structure."}, "notes": ["In the calculated order, spins are opposed in half of the Co–Co pairs at 4.03 Å and in all at 5.70 Å. The real crystal's pattern can be another.", "The remaining notes are on the crystal's structure and ground state.", "r²SCAN puts the magnetic metals Cr, Fe and Co too low in energy beside many of their compounds, so one that has been made can seem unstable, most of all where that element is among its competing phases.", "r²SCAN can give a metal moments that are too large, or that the real one lacks, and can choose the wrong order."], "structure": {"cell": {"a": 5.698}, "sites": [["Co", "4a", 0, 0, 0], ["Ni", "4b", 0.5, 0.5, 0.5], ["Cu", "4c", 0.25, 0.25, 0.25], ["Ga", "4d", 0.75, 0.75, 0.75]], "relaxed_in": "r²SCAN", "starting_structure": "a calculated one from the Alexandria database"}, "values": {"is_altermagnet": false, "largest_spin_moment_within_a_sphere_μB": 1.51}, "ground_state": {"method": "r²SCAN", "program": "dft", "energy_above_hull_meV_per_atom": 86, "magnetic_order": "antiferromagnetic"}, "notes_on_the_results": {"notes": ["It isn't an altermagnet, since a translation takes one spin's atoms to the other's, which makes the two spins' bands the same at every k-point. None of the orders that were searched is one."]}}